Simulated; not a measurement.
{"formula": "SrAu5In2", "space_group": "Immm", "property": "orbital make-up of the electronic states", "method": {"name": "r²SCAN, with Löwdin's projections of the states", "program": "our DFT code", "known_error": "In our tests on 61 crystals, our DFT code and VASP agreed within 0.05 eV on a centre and 1 point on a share nine times in ten, but another choice of orbitals often changes a share by 10 to 60% of itself, and typically moves a centre by 0.1 eV, or by 0.3 for an early metal's d and 0.7 for a metal's p."}, "notes": ["Our DFT code projects the states on free atoms' orbitals, made orthogonal by Löwdin's method, and our own script averages over energy, so counts and shares are approximate.", "A shell's centre is the mean energy of the middle 80% of its filled states, over all its element's atoms, and its marks are the means around their 10% and 90% points. Its count includes its share of the bonds, so a formally empty shell has one too.", "Energies are from the Fermi level, and states are counted down to −12 eV, or −17 for In 5s and In 5p. A shell may have gaps between its marks, so its centre is a mean and needn't be a level. Weight in a distant band can pull a mark far out, and the centre too.", "Densities of states are of both spins, and are converged to about 5%, except beside narrow peaks and in dips. Those at the Fermi level are averaged over about 0.1 eV, so beside a steep edge they take in its tail.", "The rest of the states lies in shells that aren't named, such as most elements' outer s, or in no orbital, as between the atoms. Most metals' empty p shells aren't projected on, so their neighbours' counts and shares take in part of that weight.", "The empty d shell of Sr is projected on for the shares, and not for the counts.", "The d shell of Sr is wide enough to take in part of the neighbours' states, so its weight at the Fermi level can be too high.", "These states are calculated without spin–orbit coupling, which would split Au 5d and In 5p."], "values": {"filled_shells": {"Au 5d": {"electrons_per_atom": 9.7, "centre_eV": -4.52, "lower_mark_eV": -6.0, "upper_mark_eV": -3.1}, "In 5s": {"electrons_per_atom": 1.4, "centre_eV": -5.58, "lower_mark_eV": -8.3, "upper_mark_eV": -1.1}, "In 5p": {"electrons_per_atom": 2.3, "centre_eV": -3.24, "lower_mark_eV": -6.6, "upper_mark_eV": -0.5}}, "states_at_the_fermi_level_per_eV_per_atom": 0.3, "mean_states_per_eV_per_atom_in_ranges_from_the_fermi_level": {"−1.5 to 0 eV": 0.33, "−0.3 to 0 eV": 0.33, "0 to 0.3 eV": 0.31, "0 to 1.5 eV": 0.36}, "shares_at_the_fermi_level_percent": {"In 5p": 33, "Sr 4d": 14, "Au 5d": 14, "In 5s": 9, "the rest": 30}, "states_at_the_fermi_level_per_eV_per_atom_of_its_element": {"Sr 4d": 0.33, "Au 5d": 0.064, "In 5s": 0.11, "In 5p": 0.4}}, "structure": {"cell": {"a": 4.272, "b": 7.073, "c": 11.992}, "sites": [["Sr", "2a", 0, 0, 0], ["Au", "2d", 0.5, 0, 0.5], ["Au", "8l", 0, 0.2014, 0.3798], ["In", "4j", 0.5, 0, 0.2606]], "relaxed_in": "r²SCAN", "starting_structure": "a calculated one from the Alexandria database"}, "ground_state": {"method": "r²SCAN", "program": "our DFT code", "energy_above_hull_meV_per_atom": 47, "magnetic_order": "none"}, "notes_on_the_results": {"notes": ["Within 1.5 eV of the Fermi level the density of states, per eV and atom and averaged over about 0.1 eV, is highest (0.40) at +0.50 eV. Within 1.5 eV of the Fermi level it is lowest (0.30) at the Fermi level."]}, "run_times": {"this_property": ["Our DFT code, r²SCAN single point with density of states, 2 runs (8 atoms, 9×9×9 k-mesh, 16×16×16 k-mesh for the density of states): 45 to 46 s each on 16 vCPUs (AMD EPYC).", "Of these, the runs added for the analysis of the shells (methods run: r²SCAN) used 12 vCPU-minutes.", "Of these, the runs added for the analysis of the Fermi level (methods run: r²SCAN) used 12 vCPU-minutes.", "A calculation may also rest on runs that weren't added for it."]}}